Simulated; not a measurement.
{"formula": "SnSe", "space_group": "Cmcm", "property": "point defect", "of": {"defect": "Li on Sn's site"}, "method": {"name": "DD-RSH-CAM supercell at one k-point, with the atoms held where r²SCAN+rVV10 left them after a search in PBEsol, and corrected for its size", "program": "VASP 6.6.1, with our DFT code for the band gap and the permittivities, and pydefect 0.10.1 for the correction", "known_error": "Four deep acceptors' levels were 0.4 to 1.2 eV deeper than measured."}, "notes": ["Charges from +1 to −1 were calculated, in a supercell of 48 atoms whose images lie 11.8 Å apart. There, at one mean-value k-point, away from Γ, VASP relaxed seven defect structures with PBEsol, and then, with r²SCAN+rVV10, the best at each charge that the defect held. A relaxation stops, often at its first step in the second functional, once it is predicted to gain under 4 meV more in the first or 8 meV in the second, and that gain is counted. One that runs out of steps may have up to 50 meV left. The size correction (after Kumagai and Oba) uses a static permittivity taken as 21 to over 200 by axis. In our DFT code's perturbation theory with r²SCAN a polar vibration is imaginary, at 68i cm⁻¹, so the crystal has no static permittivity of its own, and that vibration is taken as real and very soft.", "Only the nearest neighbours are listed, so longer bonds may be left out.", "A shallow level's depth isn't the hybrid's own, since the model takes its mass and permittivity from the study in r²SCAN.", "The remaining notes are on the crystal's structure and ground state.", "A real form can lie above another if it is made at high pressure or temperature. DFT can also misrank two forms, as r²SCAN puts rutile above anatase, and hcp Co above bcc."], "caution": "Some of these results are doubtful; see the notes after them.", "structure": {"cell": {"a": 4.249, "b": 11.787, "c": 4.224}, "sites": [["Sn", "4c", 0, 0.1252, 0.25], ["Se", "4c", 0, 0.3547, 0.25]], "relaxed_in": "r²SCAN+rVV10", "starting_structure": "a calculated one from the Materials Project"}, "values": {"host_band_gap_eV": 0.33, "stable_charges": [0, -1], "transition_levels": [{"charges": "0/-1", "above_valence_band_eV": 0.0, "below_conduction_band_eV": 0.33, "kind": "shallow acceptor"}]}, "ground_state": {"method": "r²SCAN+rVV10", "program": "our DFT code", "energy_above_hull_meV_per_atom": 20, "magnetic_order": "none"}, "notes_on_the_results": {"notes": ["By its imaginary polar vibration the perfect crystal would distort at 0 K, and these numbers are for the undistorted form.", "VASP then ran DD-RSH-CAM on two of the defect's structures and on the perfect cell, with the atoms held. Those are the states that were stable in r²SCAN or might become so, and the hybrid hasn't tested any other charge. The valence-band top is the perfect cell's highest level, moved by r²SCAN's step from its k-point to the true top, and the gap of 0.3 eV is DD-RSH-CAM's by our DFT code. These values leave out spin–orbit coupling, which narrows the ground state's gap by 0.03 eV. DD-RSH-CAM's share of exact exchange falls from 100% at short range to 5% at long range, which is the inverse of the crystal's electronic permittivity, and is half way between at 0.4 Å.", "As the Fermi level rises through the gap, the defect's charge goes from 0 to −1. (0/−1) is shallow: no deeper state of its hole was found, and a hydrogen-like model with a calculated band mass of 0.13 free-electron masses binds it by under 0.01 eV. No positive state was found to be stable in the gap.", "Counting from the valence-band top, the study from r²SCAN+rVV10's energies, in HSE06's gap of 0.5 eV, has (0/−1) shallow, under 0.01 eV from the valence-band top by a hydrogen-like model.", "At a charge of −1, it has 3 Se at 2.51 to 2.63 Å, where Sn had 5 Se at 2.70 to 3.01 Å (of which 2 Se are now 3.33 Å away), and lies 0.4 Å off the site.", "In DD-RSH-CAM some of the charge is in a band at a charge of 0, so that state is left out.", "These further numbers aren't settled. A state at a charge of 0 isn't counted, since some of the charge is in a band. If it is counted, then by DD-RSH-CAM's own states, at 0 and −1, (0/−1) lies 0.26 eV inside the valence band. The energy of so spread a hole depends on the cell. At its one k-point, the perfect crystal's highest filled level lies 0.39 eV below the valence-band top, and the hole gains up to 0.09 eV by exchange with itself.", "The remaining notes are on the crystal's structure and ground state.", "The crystal lies 20 meV per atom above another structure of this formula, one from the Materials Project in space group Pnma.", "In r²SCAN+rVV10, a gap as narrow as this crystal's is often half the real one, or less."]}, "run_times": {"this_property": ["Our DFT code, r²SCAN DFPT permittivity and Born charges with their ground state (4 atoms, 420 k-points, 990-point k-mesh for the density and further k-points of its own for the field's response): 67 s on 16 vCPUs (AMD EPYC).", "Our DFT code, RPA@r²SCAN dielectric matrix at one q-point with its ground state (4 atoms, 6 k-points, 949 empty bands, 150 eV screening cutoff): 8 s on 16 vCPUs (AMD EPYC).", "Our DFT code, DD-RSH-CAM single point (4 atoms, 189 k-points): 37 s on 16 vCPUs (AMD EPYC).", "Our DFT code, DD-RSH-CAM's screened stand-in single point with band energies, 3 runs (4 atoms, 189 k-points): from 70 s (bands at 8 k-points) to 85 s (bands at 9 k-points) on 16 vCPUs (AMD EPYC), summing to 4.0 min.", "Our DFT code, r²SCAN single point, 2 runs (4 atoms): 4 s (120 k-points) and 7 s (420 k-points) on 4 vCPUs (AMD EPYC).", "Our DFT code, r²SCAN single point with band energies, 4 runs (4 atoms): from 5 s (192 k-points, bands at 4 k-points) to 12 s (216 k-points, bands at 203 k-points) on 4 vCPUs (AMD EPYC), summing to 30 s.", "Our DFT code, HSE06 single point with band energies (4 atoms, 189 k-points, bands at 10 k-points): 87 s on 16 vCPUs (AMD EPYC).", "Our DFT code, r²SCAN DFPT Γ-point phonons, permittivity and Born charges with their ground state (4 atoms, 420 k-points, 990-point k-mesh for the density and further k-points of its own for the field's response): 77 s on 16 vCPUs (AMD EPYC).", "pydefect, finite-size charge corrections, 7 runs: 1 to 4 s each on 4 vCPUs (AMD EPYC), summing to 20 s.", "Its runs, timed or not, include those on the perfect crystal, and the semilocal search for the defect's structures."]}}